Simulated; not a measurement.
{"formula": "YNiGe2", "space_group": "Cmcm", "property": "surface energy and work function", "of": {"face": "(0 1 0)", "termination": "Ge, with Y at 1.10 Å beneath it as cut"}, "method": {"name": "r²SCAN on a slab", "program": "dft", "known_error": "In our r²SCAN tests, work functions were 0.2 eV too low on average and up to 0.7 (37 faces of 16 crystals), and five elements' mean surface energies within 21% of measurement; compounds' are untested."}, "notes": ["The surface stress is rough: in our test on one face of a metal, it went from 0.8 to 1.9 N/m with the mesh and the thickness.", "The cut breaks 23.7 Y–Ge (3.23 Å) and 11.8 Ge–Ge (2.49 Å) bonds per nm², for the two new faces together.", "The slab is bare and stoichiometric. A learned potential (PET-OMat) chose its cut and starting positions, from which r²SCAN relaxed it. A reconstruction may have been missed, and no other thickness was tried."], "values": {"surface_energy_J_per_m2": 1.5, "work_function_eV": 4.79, "tensile_surface_stress_averaged_over_directions_N_per_m": 0.8, "outer_atoms_move_out_from_slab_middle_A": {"Ge": -0.09}}, "structure": {"cell": {"a": 4.093, "b": 16.66, "c": 4.127}, "sites": [["Y", "4c", 0, 0.1081, 0.25], ["Ni", "4c", 0, 0.321, 0.25], ["Ge", "4c", 0, 0.4581, 0.25], ["Ge", "4c", 0, 0.7491, 0.25]], "relaxed_in": "r²SCAN", "starting_structure": "a calculated one from the Materials Project", "slab": {"atoms": 16, "thickness_A": 16.7, "surface_cell": {"a": 4.09, "b": 4.13, "gamma": 90.0}}}, "ground_state": {"method": "r²SCAN", "program": "dft", "energy_above_hull_meV_per_atom": 0, "magnetic_order": "none"}, "run_times": {"this_property": ["The learned potential PET-OMat, first guess at the structure, which DFT may not use (8 atoms): 8 s on 4 vCPUs (AMD EPYC).", "The learned potential PET-OMat, screening and relaxations of candidate slabs, 3 runs (at most 112 atoms): from 26 s (1 face) to 3.4 min (14 faces) on 16 vCPUs (AMD EPYC), summing to 4.3 min.", "r²SCAN relaxation in a fixed cell, 3 runs (cell with vacuum, 5 steps): from 18 s (16 atoms, 81 k-points) to 98 s (32 atoms, 28 k-points) on 16 vCPUs (AMD EPYC), summing to 2.8 min.", "r²SCAN single point, 6 runs: from 25 s (8 atoms, 1,568 k-points) to 67 s (32 atoms, 60 k-points, cell with vacuum) on 16 vCPUs (AMD EPYC), summing to 4.7 min.", "Together these used 3.1 vCPU-hours.", "These runs were for 3 cuts of its faces together."]}}